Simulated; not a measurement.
{"formula": "BaMnO3", "space_group": "P6_3mc", "property": "the electronic and static permittivities, Born charges and optical vibrations at Γ", "method": {"name": "the dielectric response, starting from the crystal as relaxed in PBE", "program": "our DFT code", "run_in": "PBE", "as_run": ["Our DFT code calculated the response to a field and the vibrations at Γ by perturbation theory in PBE, for the relaxed crystal, in its magnetic order and averaged over that order's domains."], "by_quantity": ["birefringence: PBE, of the electrons alone, at long wavelengths; in size", "refractive index: PBE, of the electrons alone, at long wavelengths"], "in_general": "Perturbation theory gives the electronic permittivity and, except in most magnets, the Born charges. Where it can't take the ground state's functional, another stands in. Harmonic vibrations give the ions' part. Against measurements, r²SCAN's electronic permittivity was typically 5% off (HSE06's 2%), at worst 31% high or 66% low, and the top frequency 3%. Across 120 crystals, r²SCAN's static permittivity was typically 4% off below 20, and 21% above. Our DFT code gives the electrons' response and force constants. A repeat uses VASP. Our own scripts take slopes where runs give only forces or Berry phases, impose symmetry and sum rules, find the modes, and apply Gonze and Lee's formulas."}, "notes": ["Our DFT code calculated the response to a field and the vibrations at Γ by perturbation theory in PBE, for the relaxed crystal, in its magnetic order and averaged over that order's domains."], "caution": "Some of these results are doubtful; see the notes after them.", "values": {"electronic_permittivity": 5.68, "static_permittivity": null, "refractive_index": 2.383, "birefringence": 0.786, "lowest_optical_vibration_at_Γ_in_cm⁻¹": 23, "highest_vibration_at_Γ_without_the_longitudinal_shift_in_cm⁻¹": 645, "highest_vibration_at_Γ_with_the_longitudinal_shift_in_cm⁻¹": 653}, "structure": {"cell": {"a": 5.753, "c": 4.825}, "sites": [["Ba", "2b", "1/3", "2/3", 0], ["Mn", "2a", 0, 0, 0.2269], ["O", "6c", 0.1486, 0.8514, 0.476]], "relaxed_in": "PBE", "starting_structure": "a calculated one from the Materials Project"}, "notes_on_the_results": {"notes": ["Electronic permittivity ε∞, with the ions held: 4.38 in the plane of a and b and 8.28 along c, with a mean of 5.68. Well below the gap and above the vibrations, the mean gives a refractive index of 2.383, and the birefringence is 0.786, with the higher index for a field along c.", "Born charges in e, as means over directions: Ba +3.05 (principal values +2.67, +3.24 and +3.24), Mn +3.35 (principal values +1.90, +1.90 and +6.26), O −2.14 (principal values −2.98, −2.20 and −1.23). For a shift and a field along c they are +2.67, +6.26 and −2.98.", "The static permittivity is too unsure to count as a result. It rests on a polar vibration so soft, at 23 cm⁻¹, that a small error in the forces would change it by more than a fifth. As calculated, the static permittivity would be 16.1 in the plane of a and b and 208 along c, with a mean of 80.1. The polar vibrations' mean frequency, weighted by what each adds and taken over inverse squares, is only roughly 26 cm⁻¹.", "Optical vibrations at Γ, without the longitudinal shift, run from 23 to 645 cm⁻¹, and number 27. The lowest one's kinetic energy is 43% Ba, 29% Mn and 28% O, and the highest one's 100% O. With the field that a long polar wave brings, the highest frequency in any direction is 653 cm⁻¹, and that vibration's kinetic energy is 67% O and 32% Mn."], "on_the_method": {"caveats": ["The static permittivity is too unsure to count as a result. It rests on a polar vibration so soft, at 23 cm⁻¹, that a small error in the forces would change it by more than a fifth."]}}, "run_times": {"this_calculation": ["Our DFT code, PBE DFPT Γ-point phonons, permittivity and Born charges with their ground state (20 atoms, 60 k-points, 240-point k-mesh for the field's response in a reduced basis, spin-polarised): 12 min on 16 vCPUs (AMD EPYC)."]}}